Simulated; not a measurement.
{"formula": "Ni3Au2In2", "space_group": "R-3m", "property": "electric field gradients and quadrupole couplings", "method": {"name": "r²SCAN", "program": "our DFT code", "known_error": "These runs use's own PAW data, which differ from the ground state's."}, "notes": ["The gradients are for atoms at rest. Vzz is the tensor's principal value of largest size. A coupling is the size of eQVzz/h, for the isotope's tabulated quadrupole moment Q (Stone, IAEA, INDC(NDS)-0833, 2021). A site's number counts its element's sites in the structure's order.", "Spin–orbit coupling is left out, which can move the gradients at and beside Au and In. In our tests it moved some heavy elements' by next to nothing, and Bi's in Bi₂Se₃ by over half."], "caution": "Some of these results are doubtful; see the notes after them.", "values": {"sites": {"Ni1": {"Vzz_1e21_V_per_m2": -2.43, "asymmetry": 0.0, "isotope": "61Ni", "quadrupole_coupling_size_MHz": 9.53, "highest_NQR_line_MHz": 4.76}, "Ni2": {"Vzz_1e21_V_per_m2": 0.25, "asymmetry": 0.0, "isotope": "61Ni", "quadrupole_coupling_size_MHz": 0.961, "highest_NQR_line_MHz": 0.481}, "Au": {"Vzz_1e21_V_per_m2": -9.54, "asymmetry": 0.0, "Vzz_axis": "along c (towards a neighbouring Ni)", "isotope": "197Au", "quadrupole_coupling_size_MHz": 126, "highest_NQR_line_MHz": 63.1}, "In": {"Vzz_1e21_V_per_m2": 11.9, "asymmetry": 0.0, "isotope": "115In", "quadrupole_coupling_size_MHz": 221, "highest_NQR_line_MHz": 36.9}}}, "structure": {"cell": {"a": 4.342, "c": 20.233}, "sites": [["Ni", "3a", 0, 0, 0], ["Ni", "6c", 0, 0, 0.2589], ["Au", "6c", 0, 0, 0.1301], ["In", "6c", 0, 0, 0.3897]], "relaxed_in": "r²SCAN", "starting_structure": "a calculated one from the Alexandria database"}, "ground_state": {"method": "r²SCAN", "program": "our DFT code", "energy_above_hull_meV_per_atom": 108, "magnetic_order": "none"}, "notes_on_the_results": {"notes": ["By Löwdin's projections in our DFT code, Au's d orbitals hold 9.68 electrons, and dxy + dx²−y² − (dxz + dyz)/2 − dz² is +0.03, with z along the axis of Vzz. These counts move charge from anions to cations, so they compare only between sites with like neighbours, and to about 0.03 electron. A positive imbalance makes Vzz more positive, but uneven p orbitals, which aren't counted, often outweigh it.", "The gradient at Au is less sure than the known error says. Those of linear gold(I) were 11 to 38% too small, and those of square-planar gold(III) up to 1.9 mm/s off, most of all where the measured one is near zero.", "The gradient at Ni1 and Ni2 is less sure than the known error says. In our repeats of gradients over 0.3 × 10²¹ V/m² that passed our other checks, our DFT code's and VASP's sizes differed by over a quarter at 17 of 48 sites of Ni, against 4% of the sites of most other elements.", "At Ni1, Ni2 and In, a coarser mesh of k-points may change the gradient by up to a quarter, or by 0.04 × 10²¹ V/m² where it is small."]}, "run_times": {"this_property": ["Our DFT code, r²SCAN single point with electric field gradients (7 atoms, 4,000 k-points): 38 s on 4 vCPUs (Intel Xeon).", "Our DFT code, r²SCAN single point with electric field gradients on a coarser k-mesh as a check (7 atoms, 2,048 k-points): 32 s on 4 vCPUs (Intel Xeon).", "Our DFT code, r²SCAN single point (7 atoms, 864 k-points): 18 s on 4 vCPUs (AMD EPYC).", "Together these used 5.9 vCPU-minutes."]}}